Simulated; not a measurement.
{"material": "amorphous La₂Si₂O₇", "defect": "Ca in place of La", "method": "These results are calculated by density functional theory, in the hybrid HSE06 unless a key names another functional. The film is modelled by 6 periodic cells, with no surface, which were chosen from 8 for a low energy, a wide gap and few dangling bonds. First the learned potential PET-MAD-S 1.6 quenched them from the melt at about 70 K/ps, with springs to keep hot anions from pairing. r²SCAN then aged each by keeping whichever of over 100 local disturbances lowered it, and r²SCAN+rVV10 relaxed it to zero stress. Plain r²SCAN then relaxed its atoms once more. Each site is a random La atom of a cell. The film only relaxes about the defect, and isn't melted or annealed with it, so an impurity that was there during growth may be bonded otherwise. Our plane-wave PAW DFT code relaxed each charge at fixed volume and spin, first in r²SCAN (500 eV) from distorted starts and from the neighbouring charges' structures, and then in HSE06 (450 eV) from the best of those, at Γ. Spin–orbit coupling and zero-point motion are left out. Charged cells have Kumagai and Oba's correction, and vertical levels that of Gake et al., both in our own code, with the film's dielectric constants from perturbation theory in r²SCAN, at Γ in one to three of its cells.", "known_error": "In our tests, mostly on vacancies, H and main-group guests in oxides and nitrides, a site's thermodynamic level in HSE06 moved by 0.05 eV in VASP at the same structures (root mean square), by 0.2 in a cell four times as large, and by 0.2 with 60% more starts, which moved a mean of six sites by 0.1. Most hardly moved, and a few by 1 eV or more. Those starts moved HSE06's vertical levels by 0.4 eV, and formation energies in both HSE06 and r²SCAN by 0.2, apart from two sites in Si₃N₄. Where we compared them, HSE06's gaps of such cells lay from about 1.5 eV under measured ones (SiO₂ and AlN) to about 1 over (Nb₂O₅), so whether a level near an edge is in a real film's gap isn't settled.", "check_against_measurements": "In HSE06, eleven vertical levels in amorphous oxides were 0.9 eV from measured absorption, photoemission and detrapping energies (root mean square), which misses our bar of 0.6, though an absorption also has the attraction that these leave out. The error in a change was 1.2 eV, against 2.1 for predicting none. HSE06's thermodynamic levels in two silicate glasses failed against redox potentials in melts: under 80% of pairs were in order, and changes were worse than predicting none. A melt compensates each charge and these cells don't, and the errors follow the defect's charge, by about 1 eV for each unit.", "definitions": "A level is the Fermi level at which two relaxed charges are equal in energy, whatever barrier lies between them. A vertical level keeps the atoms of its first charge, and has no attraction between electron and hole. Each method's edges are its own highest filled and lowest empty levels of the same cell with nothing added. They can be tail states, and they and the film's own traps can lie on the miscoordinated atoms that a fast quench leaves. U is the level at which a charge gains an electron less that at which it loses one. It is given only at sites where every carrier is on or beside the defect, and the spin on the Ca changes in both steps with no bond between anions made or broken, so its mean needn't be the difference of the mean levels. A carrier counts as spread if under about half of it lies in a sphere of 15 atoms' volume. So small a cell can't hold a shallow, hydrogen-like state. A state with no unpaired electron is spin-restricted. Each method has its own state of each charge, which is the lowest that it found, except that one with a spread carrier has to be 0.7 eV lower to count, and one with a carrier trapped elsewhere 0.5 eV. Charges that weren't tried can be lower, as the film itself can trap further carriers. A bond is any contact within 0.45 Å of the covalent radii's sum that no third atom bridges at over 80°. Formation energies have the Fermi level at the method's own valence edge, and exchange atoms with fcc Ca and double hcp La. They leave out what the glass itself gained, where undoing the defect shows a gain. If the Ca held all the change, its formal valence would be the charge plus 3. An atom's spin or share is that in its Voronoi cell.", "charges_tried": ["0", "−1"], "site": "3 of 6", "place_angstrom": [9.57, 10.45, 2.65], "bonds_of_the_La_that_was_there_in_r2scan": "O at 2.29, O at 2.47, O at 2.47, O at 2.50, O at 2.51, O at 2.57, O at 2.87, O at 3.07 Å", "the_host_cells_atoms_by_number_of_bonds_in_r2scan": {"La": {"6": 5, "7": 5, "8": 8, "9": 2}, "O": {"2": 6, "3": 41, "4": 23}, "Si": {"4": 20}}, "structure_before_relaxing_made_from_the_r2scan_host": {"lattice_angstrom": [[11.81, 0.289, 0.08], [0.31, 12.136, 0.123], [0.08, 0.119, 11.095]], "positions_angstrom": {"La1": [2.9, 0.61, 9.01], "La2": [9.07, 11.28, 7.89], "La3": [2.31, 6.81, 6.13], "La4": [4.66, 9.2, 4.37], "La5": [11.25, 7.56, 8.66], "La6": [0.6, 5.82, 1.47], "La7": [6.81, 10.69, 10.8], "La8": [7.9, 5.48, 3.85], "La9": [0.97, 10.53, 6.26], "La10": [8.56, 6.99, 11.6], "La11": [9.14, 1.71, 4.58], "La12": [5.06, 5.18, 8.79], "La13": [9.19, 1.2, 11.03], "La14": [0.87, 11.96, 1.95], "La15": [0.75, 3.51, 7.18], "La16": [2.43, 9.13, 9.3], "La17": [5.68, 0.38, 2.59], "La18": [8.43, 3.97, 7.58], "La19": [3.41, 3.12, 1.04], "O20": [3.61, 7.03, 4.22], "O21": [7.1, 0.71, 9.63], "O22": [8.94, 7.86, 9.38], "O23": [3.94, 8.6, 0.26], "O24": [1.64, 11.87, 4.22], "O25": [6.65, 7.6, 4.76], "O26": [5.0, 1.09, 6.69], "O27": [6.82, 0.6, 4.6], "O28": [8.92, 9.14, 4.76], "O29": [3.34, 6.92, 8.65], "O30": [2.51, 10.79, 0.04], "O31": [4.67, 9.29, 6.69], "O32": [6.91, 8.97, 8.21], "O33": [2.03, 9.01, 4.79], "O34": [6.86, 9.89, 3.4], "O35": [3.17, 5.23, 2.19], "O36": [11.98, 10.16, 3.12], "O37": [2.94, 4.69, 10.07], "O38": [4.77, 1.83, 10.42], "O39": [10.56, 5.8, 10.9], "O40": [9.24, 3.58, 9.91], "O41": [4.37, 11.6, 4.32], "O42": [10.91, 11.25, 0.69], "O43": [5.34, 5.19, 3.84], "O44": [10.7, 5.78, 3.21], "O45": [1.29, 7.5, 2.7], "O46": [10.44, 9.49, 6.88], "O47": [10.03, 0.85, 8.82], "O48": [5.5, 2.84, 2.14], "O49": [9.65, 4.89, 5.37], "O50": [5.05, 7.22, 2.17], "O51": [1.03, 3.55, 1.19], "O52": [6.73, 11.1, 6.85], "O53": [10.39, 2.67, 6.82], "O54": [5.1, 10.7, 8.98], "O55": [7.32, 4.92, 1.54], "O56": [7.09, 2.51, 0.25], "O57": [8.72, 7.52, 6.82], "O58": [2.34, 10.97, 8.01], "O59": [1.3, 5.56, 8.09], "O60": [6.45, 3.23, 8.85], "O61": [10.83, 12.27, 6.54], "O62": [1.3, 6.91, 10.31], "O63": [0.58, 4.98, 5.29], "O64": [9.18, 10.7, 10.1], "O65": [11.88, 3.7, 9.9], "O66": [11.14, 1.9, 0.81], "O67": [4.91, 10.83, 1.3], "O68": [2.7, 1.45, 5.34], "O69": [0.65, 1.19, 7.76], "O70": [4.4, 5.44, 6.44], "O71": [7.17, 6.17, 8.38], "O72": [11.66, 9.65, 9.78], "O73": [9.96, 8.83, 0.77], "O74": [7.87, 11.76, 1.43], "O75": [10.86, 7.32, 5.41], "O76": [6.65, 8.42, 11.42], "O77": [1.23, 8.38, 7.42], "O78": [2.95, 1.18, 2.58], "O79": [3.14, 2.72, 7.54], "O80": [4.57, 3.16, 5.2], "O81": [2.78, 9.71, 2.43], "O82": [7.78, 1.22, 6.79], "O83": [5.24, 6.3, 10.8], "O84": [10.06, 0.36, 3.17], "O85": [8.05, 2.83, 2.81], "O86": [6.83, 4.41, 5.77], "O87": [8.32, 7.65, 2.77], "O88": [1.84, 1.67, 10.84], "O89": [10.46, 5.19, 8.32], "Si90": [5.71, 10.0, 7.66], "Si91": [2.77, 0.45, 4.03], "Si92": [7.58, 8.55, 3.9], "Si93": [3.86, 2.16, 6.22], "Si94": [6.98, 3.34, 1.68], "Si95": [10.54, 10.11, 10.84], "Si96": [2.23, 5.96, 9.38], "Si97": [3.55, 10.04, 1.01], "Si98": [6.31, 2.08, 9.98], "Si99": [10.89, 1.29, 7.54], "Si100": [7.85, 7.6, 8.21], "Si101": [5.18, 7.51, 0.56], "Si102": [0.5, 2.51, 0.08], "Si103": [10.47, 4.58, 9.84], "Si104": [1.49, 8.96, 3.25], "Si105": [4.2, 6.11, 3.05], "Si106": [10.94, 5.74, 4.8], "Si107": [9.76, 8.39, 5.94], "Si108": [5.27, 4.61, 5.38], "Si109": [6.45, 0.54, 6.17], "Ca110": [9.57, 10.45, 2.65]}}, "gap_in_hse06_ev": 5.94, "gap_in_r2scan_ev": 4.68, "levels": [{"charges": "0/−1", "above_valence_edge_in_hse06_ev": 1.25, "below_conduction_edge_in_hse06_ev": 4.69, "above_valence_edge_in_r2scan_ev": 0.49, "notes_on_hse06": ["Here the spin changes on the atoms beside the Ca, and hardly on the Ca itself."]}], "vertical_levels": [{"from_charge": "0", "to_charge": "−1", "above_valence_edge_in_hse06_ev": 3.11, "below_conduction_edge_in_hse06_ev": 2.82}, {"from_charge": "−1", "to_charge": "0", "above_valence_edge_in_hse06_ev": -0.13, "below_conduction_edge_in_hse06_ev": 6.07, "notes_on_hse06": ["Here it lies within the valence band."]}], "states_in_hse06": [{"charge": "0", "unpaired_electrons": 1, "carriers": "on or beside the defect", "lowest_of_the_charges_tried_at_fermi_levels": "below 1.25 eV", "formation_energy_in_r2scan_ev": 3.46, "bonds_of_the_added_Ca": "O at 2.27, O at 2.35, O at 2.38, O at 2.43, O at 2.51, O at 2.76, O at 2.78 Å", "atoms_with_most_spin": [{"atom": "O84", "spin": 0.95, "from_the_added_atom_angstrom": 2.4, "bonds": "La at 2.37, Ca at 2.43, La at 2.77 Å"}], "other_minima": [{"uncorrected_energy_over_this_in_hse06_ev": 0.36, "unpaired_electrons": 1}], "unpaired_electrons_tried_in_either_method": [1], "starts": {"HSE06": 4, "r²SCAN": 9}, "largest_force_ev_per_angstrom": 0.026, "relaxed_positions_of_atoms_that_moved_over_0.15_angstrom": {"La8": [7.84, 5.69, 3.92], "La11": [8.94, 1.73, 4.71], "La14": [0.95, 11.87, 1.84], "O28": [8.93, 9.34, 4.73], "O34": [6.73, 10.0, 3.45], "O55": [7.45, 4.82, 1.73], "O57": [8.68, 7.67, 6.79], "O75": [10.78, 7.43, 5.32], "O85": [8.1, 2.47, 2.7], "O87": [8.35, 7.85, 2.75], "Si92": [7.6, 8.74, 3.88], "Ca110": [9.83, 10.19, 2.54]}}, {"charge": "−1", "unpaired_electrons": 0, "lowest_of_the_charges_tried_at_fermi_levels": "above 1.25 eV", "formation_energy_in_r2scan_ev": 3.95, "correction_included_in_hse06_ev": 0.25, "bonds_of_the_added_Ca": "O at 2.30, O at 2.35, O at 2.38, O at 2.44, O at 2.47, O at 2.64 Å", "unpaired_electrons_tried_in_either_method": [0], "starts": {"HSE06": 1, "r²SCAN": 7}, "largest_force_ev_per_angstrom": 0.014, "relaxed_positions_of_atoms_that_moved_over_0.15_angstrom": {"La14": [0.75, 11.92, 2.04], "O28": [8.98, 9.16, 4.61]}}]}